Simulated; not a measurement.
{"series": "Capture at the (-3/-4) level of defects on a site of Hf in monoclinic HfO₂", "what_changes": "the atom that is put in", "about": "These values are gathered from the members' own records, and the series may have further members that aren't given here. A pair of members is compared in the methods that have both. The methods disagree on it if two put it in opposite orders, each by more than any stated margin, and it's otherwise too close to tell if one is within that margin. Signs are counted likewise. A percentage is null where the mean size is within the margin. Agreement between methods doesn't show that they're right.", "quantities": [{"quantity": "the level above the valence band, in eV", "methods_and_checks": ["DFT, in supercells of 120 to 224 sites, with the screened hybrid HSE06, r²SCAN with 1/ε∞ of exact exchange (DD-r²SCAN), the middle-range hybrid HISS and plain r²SCAN. Each has its own band edges and its own curves, along the line between the two charges' minima. A small v is a vacancy. HSE06's levels passed their lab check, missing 55 measured ones, mostly in Si, Ge and GaN, by 0.13 eV on average (10% of the gap), while HISS's and r²SCAN's failed it. HSE06's differences within a host missed by 0.14 eV, nearly their own mean size, its only three in oxides were about 0.4 eV too shallow, and no gate oxide or silicon nitride was checked."], "members": [{"member": "v_Hf", "note": "-3 is never the stable charge. Its own record has further notes.", "HSE06": 1.91, "DD-r²SCAN": 2.42, "HISS": 2.52, "r²SCAN": 1.17}, {"member": "As_Hf", "note": "-3 is never the stable charge. -4 is never the stable charge. Its own record has further notes. In As_Hf(-4), As has left its site. It's outside the gap in r²SCAN.", "HSE06": 5.64, "DD-r²SCAN": 6.0, "HISS": 6.29, "r²SCAN": 4.78}, {"member": "Mo_Hf", "note": "-3 is never the stable charge. Its own record has further notes. It's outside the gap in r²SCAN.", "HSE06": 5.59, "DD-r²SCAN": 6.2, "HISS": 6.46, "r²SCAN": 4.74}, {"member": "Ru_Hf", "note": "-3 is never the stable charge. Its own record has further notes.", "HSE06": 4.78, "DD-r²SCAN": 5.36, "HISS": 5.67, "r²SCAN": 3.86}, {"member": "Pd_Hf", "note": "Its own record has further notes. In Pd_Hf(-4), Pd has left its site.", "HSE06": 4.81, "DD-r²SCAN": 5.44, "HISS": 5.79, "r²SCAN": 3.9}, {"member": "Os_Hf", "note": "-3 is never the stable charge. Its own record has further notes.", "HSE06": 4.31, "DD-r²SCAN": 4.83, "HISS": 5.1, "r²SCAN": 3.47}, {"member": "Au_Hf", "note": "-4 is never the stable charge. Its own record has further notes. In Au_Hf(-3), Au has left its site. In Au_Hf(-4), Au has left its site.", "HSE06": 5.49, "DD-r²SCAN": 5.95, "HISS": 6.28, "r²SCAN": 4.57}], "agreement": {"margin": 0.03, "all methods": {"on_each_member's_sign": {"agree": 7, "disagree": 0}, "on_each_pair's_order": {"agree": 18, "disagree": 1, "too_close_to_tell": 2}}, "DD-r²SCAN against HSE06": {"on_each_member's_sign": {"agree": 7, "disagree": 0}, "on_each_pair's_order": {"agree": 19, "disagree": 1, "too_close_to_tell": 1}, "mean_difference": 0.524, "mean_absolute_difference_as_percent_of_the_mean_size": 11.3, "mean_absolute_difference_in_changes_between_members_as_percent_of_their_mean_size": 8.2}, "HISS against HSE06": {"on_each_member's_sign": {"agree": 7, "disagree": 0}, "on_each_pair's_order": {"agree": 18, "disagree": 1, "too_close_to_tell": 2}, "mean_difference": 0.797, "mean_absolute_difference_as_percent_of_the_mean_size": 17.2, "mean_absolute_difference_in_changes_between_members_as_percent_of_their_mean_size": 11.5}, "r²SCAN against HSE06": {"on_each_member's_sign": {"agree": 7, "disagree": 0}, "on_each_pair's_order": {"agree": 20, "disagree": 0, "too_close_to_tell": 1}, "mean_difference": -0.863, "mean_absolute_difference_as_percent_of_the_mean_size": 18.6, "mean_absolute_difference_in_changes_between_members_as_percent_of_their_mean_size": 5.3}}}, {"quantity": "the mean of the two charges' relaxation energies, in eV", "methods_and_checks": ["DFT, in supercells of 120 to 224 sites, with the screened hybrid HSE06, r²SCAN with 1/ε∞ of exact exchange (DD-r²SCAN), the middle-range hybrid HISS and plain r²SCAN. Each has its own band edges and its own curves, along the line between the two charges' minima. A small v is a vacancy. These missed their lab check: 20 in HSE06, mostly in GaN, were too large by 0.17 eV on average (53% of their mean), as an offset and not a factor, though changes within a host were good to 28%."], "members": [{"member": "v_Hf", "note": "-3 is never the stable charge. Its own record has further notes. r²SCAN's rests on an extended curve.", "HSE06": 1.46, "DD-r²SCAN": 1.56, "HISS": 1.67, "r²SCAN": 1.16}, {"member": "As_Hf", "note": "-3 is never the stable charge. -4 is never the stable charge. Its own record has further notes. In As_Hf(-4), As has left its site. HSE06's, DD-r²SCAN's, HISS's and r²SCAN's rest on an extended curve."}, {"member": "Mo_Hf", "note": "-3 is never the stable charge. Its own record has further notes.", "HSE06": 0.91, "DD-r²SCAN": 0.99, "HISS": 1.03}, {"member": "Ru_Hf", "note": "-3 is never the stable charge. Its own record has further notes.", "HSE06": 1.75, "DD-r²SCAN": 1.84, "HISS": 1.95, "r²SCAN": 1.56}, {"member": "Pd_Hf", "note": "Its own record has further notes. In Pd_Hf(-4), Pd has left its site.", "HSE06": 1.93, "DD-r²SCAN": 2.01, "HISS": 2.1, "r²SCAN": 1.73}, {"member": "Os_Hf", "note": "-3 is never the stable charge. Its own record has further notes.", "DD-r²SCAN": 0.98, "HISS": 1.02, "r²SCAN": 0.86}, {"member": "Au_Hf", "note": "-4 is never the stable charge. Its own record has further notes. In Au_Hf(-3), Au has left its site. In Au_Hf(-4), Au has left its site. HSE06's, DD-r²SCAN's, HISS's and r²SCAN's rest on an extended curve.", "HSE06": 1.72, "DD-r²SCAN": 1.71, "HISS": 1.72}]}, {"quantity": "the classical barrier to capturing an electron, in eV, where the level is in the gap and the curves give one under 2.5", "methods_and_checks": ["DFT, in supercells of 120 to 224 sites, with the screened hybrid HSE06, r²SCAN with 1/ε∞ of exact exchange (DD-r²SCAN), the middle-range hybrid HISS and plain r²SCAN. Each has its own band edges and its own curves, along the line between the two charges' minima. A small v is a vacancy. These missed their lab check: half of 16 in HSE06 were 0.12 to 2.3 eV where the measured activation energy is under 0.09, so a high one doesn't show that the real capture is slow."], "members": [{"member": "v_Hf", "note": "-3 is never the stable charge. Its own record has further notes."}, {"member": "As_Hf", "note": "-3 is never the stable charge. -4 is never the stable charge. Its own record has further notes. In As_Hf(-4), As has left its site. DD-r²SCAN's and HISS's rest on an extended curve."}, {"member": "Mo_Hf", "note": "-3 is never the stable charge. Its own record has further notes."}, {"member": "Ru_Hf", "note": "-3 is never the stable charge. Its own record has further notes."}, {"member": "Pd_Hf", "note": "Its own record has further notes. In Pd_Hf(-4), Pd has left its site."}, {"member": "Os_Hf", "note": "-3 is never the stable charge. Its own record has further notes.", "HSE06": 0.06, "HISS": 0.05, "r²SCAN": 0.02}, {"member": "Au_Hf", "note": "-4 is never the stable charge. Its own record has further notes. In Au_Hf(-3), Au has left its site. In Au_Hf(-4), Au has left its site. HSE06's rests on an extended curve."}]}, {"quantity": "the classical barrier to capturing a hole, in eV, where the level is in the gap and the curves give one under 2.5", "methods_and_checks": ["DFT, in supercells of 120 to 224 sites, with the screened hybrid HSE06, r²SCAN with 1/ε∞ of exact exchange (DD-r²SCAN), the middle-range hybrid HISS and plain r²SCAN. Each has its own band edges and its own curves, along the line between the two charges' minima. A small v is a vacancy. These missed their lab check: half of 16 in HSE06 were 0.12 to 2.3 eV where the measured activation energy is under 0.09, so a high one doesn't show that the real capture is slow."], "members": [{"member": "v_Hf", "note": "-3 is never the stable charge. Its own record has further notes. HSE06's, HISS's and r²SCAN's rest on an extended curve.", "HSE06": 0.06, "r²SCAN": 0.04}, {"member": "As_Hf", "note": "-3 is never the stable charge. -4 is never the stable charge. Its own record has further notes. In As_Hf(-4), As has left its site. HSE06's is not found, as the level stops moving."}, {"member": "Mo_Hf", "note": "-3 is never the stable charge. Its own record has further notes. HSE06's is over 2.5."}, {"member": "Ru_Hf", "note": "-3 is never the stable charge. Its own record has further notes. HSE06's is not found, as too few points count. r²SCAN's rests on an extended curve."}, {"member": "Pd_Hf", "note": "Its own record has further notes. In Pd_Hf(-4), Pd has left its site. HSE06's is not found, as too few points count."}, {"member": "Os_Hf", "note": "-3 is never the stable charge. Its own record has further notes. HSE06's is over 2.5."}, {"member": "Au_Hf", "note": "-4 is never the stable charge. Its own record has further notes. In Au_Hf(-3), Au has left its site. In Au_Hf(-4), Au has left its site. HSE06's is over 2.5."}]}]}